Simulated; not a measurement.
{"reaction": "GeFCl3 → GeCl3 + F", "what": "Loss of F from trichlorofluorogermane as a radical, in the gas", "about": "Each species is calculated as one uncharged molecule in vacuum, in its lowest form found, whatever its form in a real solid, liquid or vapour. Molecules are chosen to fill series, and some have never been made.", "series": ["Loss of F from MFCl3 as a radical, in the gas", "Loss of X from GeCl3X as a radical, in the gas", "Loss of F from GeFZ3 as a radical, in the gas", "Loss of F from GeFₙCl₄₋ₙ as a radical, in the gas"], "method": {"program": "The DFT code, in Gaussian basis sets, with all electrons and scalar relativity (X2C).", "structures": "Shapes, conformers and spins were searched with the learned potential OrbMol-v2. The lowest few of each spin were then relaxed in PBE0-D3(BJ), which also gave the harmonic vibrations. That used x2c-TZVPPall on C and H, and the energies' basis on other atoms.", "energies": "Single points on those structures, each with a search for lower electronic states, in x2c-TZVPPall (quadruple zeta from K on) with added diffuse functions, and with no counterpoise correction. Open shells are unrestricted, and so is a singlet where that lowers it. Each species has the spin that is lowest in ωB97M-V, which is the main method. ωB97M(2) is a double hybrid.", "CCSD(T)": "On restricted Hartree–Fock orbitals, in x2c-TZVPPall, plus MP2's change on going to x2c-QZVPPall with added diffuse functions. Hf to Hg instead have cc-pwCVTZ-PP and cc-pwCVQZ-PP, with core potentials. The valence is correlated, with any shells just under it, and the rest is frozen. It isn't extrapolated to a complete basis.", "thermal_terms": "An ideal gas at 1 bar, of rigid rotors with PBE0-D3(BJ)'s unscaled harmonic vibrations. The entropy of modes under about 100 cm⁻¹ is damped by Grimme's formula. Only one conformer counts, so entropies and free energies of floppy molecules are rough. All the methods share these terms, and the spin–orbit shift.", "charges_and_bond_orders": "Intrinsic charges and spin populations come from the DFT code's own form of intrinsic atomic orbitals, and bond orders are Wiberg–Mayer indices in similar orbitals.", "spin_orbit_coupling": "Only degenerate radicals' first-order lowering is counted, from their PBE0 orbitals, or for a free atom from the DFT code's built-in PBE atom."}, "check_against_measurements": "On 36 measured main-group bond enthalpies (nearly all to H, halogens or alkyls, and none of them to Ga or In), ωB97M-V is off by a mean of 10 kJ/mol (3.1%), and passes the marks that were set beforehand. Its changes between like molecules are 18% off, and 40 of the 40 clear ones have the right sign. The other methods' mean errors are PBE0-D3(BJ) 4.7% on 39, r²SCAN-D4 5.4% on 39, ωB97M(2) 3.3%, CCSD(T) 3.3% on 38. Cases that the two ωB97M functionals were probably fitted to don't count for those.", "check_of_the_search": "Of 139 random reactions that were searched again, with 2.5 times the effort and other random starts, 0 of 263 species and 2 of 32 saddles came out over 4 kJ/mol lower. The largest fall in a barrier was 41 kJ/mol (13%). The reaction enthalpies moved by a mean of 0.1 kJ/mol (0.04%). That leaves out 1 whose repeat hadn't ended.", "products_less_reactants": {"enthalpy_at_298_K_kJ_per_mol": {"ωB97M-V": 493.7, "PBE0-D3(BJ)": 478.9, "r²SCAN-D4": 487.0, "ωB97M(2)": 503.2, "CCSD(T)": 503.8}, "agreement": "The 5 values agree on its sign. They span 25 kJ/mol, or 5% of ωB97M-V's.", "its_parts_kJ_per_mol": {"ωB97M-V electronic energy": 499.4, "spin–orbit shift": -1.7, "PBE0-D3(BJ) zero-point energy": -7.9, "heating to 298 K": 3.8}, "PBE0-D3(BJ)_entropy_at_298_K_J_per_mol_K": 146, "ωB97M-V_Gibbs_energy_at_1_bar_kJ_per_mol": {"298 K": 450, "500 K": 421, "700 K": 391}, "D3(BJ)_dispersion's_part_of_PBE0's_value_kJ_per_mol": 2.2}, "the_broken_bond_in_PBE0-D3(BJ)": {"ligand": "F", "distances_Å": {"Ge–F": 1.706}, "bond_order": 0.66, "relaxed_force_constant_N_per_m": 479, "ligand's_intrinsic_charge_e": -0.52, "ligand's_Bader_charge_e": -0.69, "electronic_energy_to_part_the_unrelaxed_fragments_kJ_per_mol": 491, "their_relaxation_afterwards_kJ_per_mol": {"the rest": -7, "the ligand": 0}}, "ceilings_on_the_rate": {"method": "A rough ceiling, as no path was searched: the equilibrium constant, times the rate at which the two products would rejoin if every collision of hard spheres 5 Å across did so, and at most kT/h. A barrier to rejoining, a change of spin or the need to line up makes the real rate lower, perhaps by powers of ten. It's the forward rate alone, in the high-pressure limit, so a small molecule at a reactor's pressure can be far slower, and a surface far faster. The rates aren't checked against measurements, and an error of 10 kJ/mol changes one 8-fold at 300 °C. The methods share their entropies, whose error can be tenfold too, and isn't in the spread.", "200 °C": {"log10_of_the_rate_per_s": {"ωB97M-V": -36.9, "PBE0-D3(BJ)": -35.3, "r²SCAN-D4": -36.2, "ωB97M(2)": -38.0, "CCSD(T)": -38.0}, "spread_across_methods_in_powers_of_ten": 2.7, "in_ωB97M-V": {"set_by": "the products' parting", "ΔH_kJ_per_mol": 494, "log10_of_the_prefactor_of_exp(−ΔH/RT)_per_s": 17.7}}, "300 °C": {"log10_of_the_rate_per_s": {"ωB97M-V": -27.4, "PBE0-D3(BJ)": -26.1, "r²SCAN-D4": -26.8, "ωB97M(2)": -28.3, "CCSD(T)": -28.3}, "spread_across_methods_in_powers_of_ten": 2.3, "in_ωB97M-V": {"set_by": "the products' parting", "ΔH_kJ_per_mol": 494, "log10_of_the_prefactor_of_exp(−ΔH/RT)_per_s": 17.6}}, "400 °C": {"log10_of_the_rate_per_s": {"ωB97M-V": -20.8, "PBE0-D3(BJ)": -19.6, "r²SCAN-D4": -20.2, "ωB97M(2)": -21.5, "CCSD(T)": -21.5}, "spread_across_methods_in_powers_of_ten": 1.9, "in_ωB97M-V": {"set_by": "the products' parting", "ΔH_kJ_per_mol": 494, "log10_of_the_prefactor_of_exp(−ΔH/RT)_per_s": 17.6}}}, "species": [{"species": "GeFCl3", "name": "trichlorofluorogermane", "formula": "Cl3FGe", "spin": "singlet", "starts_relaxed": {"by the learned potential": 16, "by DFT, until clearly higher": 3}, "in_PBE0-D3(BJ)": {"bonds_to_the_centre": [{"ligand": "F", "count": 1, "distances_Å": {"Ge–F": 1.706}, "bond_order": 0.66, "relaxed_force_constant_N_per_m": 479, "ligand's_intrinsic_charge_e": -0.52}, {"ligand": "Cl", "count": 3, "distances_Å": {"Ge–Cl": 2.103}, "bond_order": 0.92, "relaxed_force_constant_N_per_m": 289, "ligand's_intrinsic_charge_e": -0.26}], "angles_degrees": {"Cl–Ge–Cl": [111], "Cl–Ge–F": [108]}, "centre's_charge_e": {"intrinsic": 1.28, "Bader": 2.17}, "dipole_moment_D": 0.96, "highest_filled_level_eV": -9.83, "orbital_gap_eV": 7.48, "zero_point_energy_kJ_per_mol": 17.6, "entropy_at_298_K_J_per_mol_K": 349, "strongest_harmonic_infrared_bands_[cm⁻¹,km/mol]": [[169, 4], [213, 39], [411, 5], [470, 191], [735, 84]], "atoms_Å": "Ge 0.000 0.000 0.000; F -1.631 -0.483 0.132; Cl 0.598 0.740 1.875; Cl 0.105 1.492 -1.478; Cl 1.122 -1.693 -0.545"}}, {"species": "GeCl3", "name": "germanium trichloride", "formula": "Cl3Ge", "spin": "doublet", "⟨S²⟩_in_ωB97M-V": 0.754, "starts_relaxed": {"by the learned potential": 16, "by DFT, until clearly higher": 3}, "in_PBE0-D3(BJ)": {"bonds_to_the_centre": [{"ligand": "Cl", "count": 3, "distances_Å": {"Ge–Cl": 2.149}, "bond_order": 0.96, "relaxed_force_constant_N_per_m": 230, "ligand's_intrinsic_charge_e": -0.26}], "angles_degrees": {"Cl–Ge–Cl": [109]}, "centre's_charge_e": {"intrinsic": 0.78, "Bader": 1.49}, "centre's_intrinsic_spin_population": 0.59, "dipole_moment_D": 1.15, "highest_filled_level_eV": -7.64, "orbital_gap_eV": 2.95, "zero_point_energy_kJ_per_mol": 9.8, "entropy_at_298_K_J_per_mol_K": 336, "strongest_harmonic_infrared_bands_[cm⁻¹,km/mol]": [[128, 3], [162, 4], [379, 9], [418, 183]], "atoms_Å": "Ge 0.000 0.000 0.000; Cl 1.586 -1.138 -0.899; Cl 0.638 2.044 0.179; Cl -0.378 -0.783 1.965"}}, {"species": "F", "name": "fluorine atom", "formula": "F", "smiles": "[F]", "spin": "doublet", "⟨S²⟩_in_ωB97M-V": 0.752}], "run_times": ["search over shapes, conformers and spins, with the learned potential OrbMol-v2, 2 runs (4 to 5 atoms): 12 to 15 s each on 4 vCPUs (AMD EPYC).", "PBE0-D3(BJ) relaxations and vibrations, in the DFT code, 3 runs (1 to 5 atoms): 4 to 241 s each on 4 vCPUs (AMD EPYC).", "single points in four functionals, with PBE0's charges and bond orders, in the DFT code, 3 runs (1 to 5 atoms): 3 to 68 s each on 4 vCPUs (AMD EPYC).", "CCSD(T) in a triple-zeta basis, and MP2 in a quadruple-zeta one, in the DFT code, 2 runs (4 to 5 atoms): 29 to 48 s each on 8 vCPUs (AMD EPYC).", "CCSD(T) in a triple-zeta basis, and MP2 in a quadruple-zeta one, in the DFT code (1 atoms): 4 s on 4 vCPUs (AMD EPYC).", "PBE0-D3(BJ) single points of the two unrelaxed fragments, in the DFT code (4 atoms): 12 s on 4 vCPUs (AMD EPYC)."]}